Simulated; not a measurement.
{"formula": "HTeO3", "space_group": "Pna2_1", "property": "refractive index and optical absorption", "method": {"name": "r²SCAN+rVV10 by independent particles, moved to HSE06's gap, without excitons, local fields, phonons or spin–orbit coupling", "program": "dft", "known_error": "In our tests on 54 crystals with direct gaps over 1.2 eV, it missed the refractive index measured below the gap by 3% on average, while Abbe numbers were about a quarter too high, and absorption near the edge was often only half the measured."}, "notes": ["Local fields would lower the index and the absorption most for light polarised perpendicular to its layers. In our tests on four layered semiconductors, that index less the one within the layers was 0.2 to 0.6 too high, so a large birefringence may be half the real one, and a small one many times too small or of the wrong sign. If p, d or f levels of Te form a band edge, spin–orbit coupling mixes them, which can brighten a weak or forbidden transition, though not one that parity forbids, and can shrink the spread between polarisations.", "The onsets share the error of HSE06's gap. In our tests on 150 semiconductors to which it gave 1 to 4 eV, HSE06 missed the measured gap by 0.3 eV on average, and was up to about 1 eV too narrow in ionic ones.", "The remaining notes are on the crystal's structure and ground state.", "The gap in r²SCAN+rVV10 is typically 20 to 30% too narrow, by our tests."], "caution": "The crystal's structure or ground state is in some doubt; see the notes after the results.", "values": {"refractive_index_at_long_wavelengths": 1.97, "electronic_permittivity": 3.87, "refractive_index_at_589_nm": 2.02, "refractive_index_at_589_nm_by_polarisation": {"along a": 1.98, "along b": 2.09, "along c": 1.99}, "birefringence_at_long_wavelengths": 0.098, "birefringence_at_589_nm": 0.111, "abbe_number": 26, "onset_of_direct_absorption_at_1_per_μm_eV": 3.99, "onset_above_band_gap_eV": 0.03, "onset_of_direct_absorption_at_10_per_μm_eV": 4.19, "direct_absorption_at_589_nm_per_μm": 0, "efficiency_of_an_ideal_solar_cell_0.5_μm_thick_by_direct_absorption_percent": 0.0}, "structure": {"cell": {"a": 12.017, "b": 8.018, "c": 4.726}, "sites": [["H", "4a", 0.2224, 0.1145, 0], ["H", "4a", 0.2495, 0.385, 0.1966], ["Te", "4a", 0.0603, 0.6404, 0.0437], ["Te", "4a", 0.1104, 0.0343, 0.4099], ["O", "4a", 0.0152, 0.9073, 0.6687], ["O", "4a", 0.0492, 0.546, 0.4057], ["O", "4a", 0.0762, 0.2349, 0.6123], ["O", "4a", 0.1484, 0.838, 0.2204], ["O", "4a", 0.209, 0.1693, 0.1837], ["O", "4a", 0.2323, 0.0048, 0.6764]], "relaxed_in": "r²SCAN+rVV10", "starting_structure": "a calculated one from the Materials Project"}, "ground_state": {"method": "r²SCAN+rVV10", "program": "dft", "energy_above_hull_meV_per_atom": 0, "magnetic_order": "none"}, "notes_on_the_results": {"notes": ["Every transition is moved up by 0.89 eV, which makes the least direct gap 3.99 eV, as in HSE06. The band gap in HSE06 is 3.96 eV, and without phonons nothing is absorbed between the two.", "The transition across r²SCAN+rVV10's least direct gap, at Γ, is weak: its Kane energy 2|p|²/m is 0.43 eV, as a mean over polarisations (0.00 along a, 1.3 along b and 0.00 along c). The first transition at that point whose mean Kane energy is 1 eV or more lies 1.33 eV higher.", "Some polarisation reaches 1 per μm at 3.99 eV, and at 4.11 eV all of them do, a spread of 0.12 eV. By axis, it is first reached at 4.11 eV along a, 3.99 eV along b and 4.02 eV along c.", "Up to 11 eV, the mean ε₂, smoothed by 0.1 eV, has peaks of 0.85 at 4.2 eV, 1.9 at 4.8 eV, 3.3 at 5.8 eV and 3.9 at 6.8 eV.", "The remaining notes are on the crystal's structure and ground state.", "Only estimates put some other structures of this formula higher, so one may still be lower. They rest partly on a stored DFT result in the DFT code's r²SCAN+D4, shifted by a fit to the scale of the DFT code's r²SCAN+rVV10, and partly on a structure that a learned potential relaxed, and DFT didn't."]}, "run_times": {"this_property": ["HSE06 single point with band energies (40 atoms, 18 k-points, bands at 7 k-points): 1.9 min on 16 vCPUs (AMD EPYC).", "r²SCAN+rVV10 single point with independent-particle optics (40 atoms, 36 k-points, 18-point k-mesh for the optics, 245 bands, k·p interpolation between the k-points): 59 s on 16 vCPUs (AMD EPYC).", "r²SCAN+rVV10 single point with independent-particle optics (40 atoms, 36 k-points, 1 k-point for the optics, 59 empty bands): 36 s on 16 vCPUs (AMD EPYC).", "Together these used 55 vCPU-minutes."]}}